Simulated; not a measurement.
{"material": "amorphous Sn₈₀Si₂₀ oxide", "family": "amorphous oxide semiconductors", "design": {"base": "Sn", "second": "Si", "second_percent": 20, "third": null, "third_percent": 0, "fourth": null, "fourth_percent": 0}, "nominal_atomic_percent": {"O": 66.67, "Si": 6.67, "Sn": 26.67}, "method": "One cell of this glass, which learned potentials quenched from the melt and DFT then relaxed. One cell's values scatter about the glass's. Springs kept the hot anions from pairing. So fast a quench leaves more disorder than a real glass has, and the composition may really crystallise or unmix. VASP then calculated the cells in r²SCAN+rVV10 at one k-point, without spin. A cell counts as relaxed if no force is over 0.15 eV/Å. A learned potential proposes how the ions follow a strain or a field, and directions in which it slides are pinned. That can leave one cell's modulus a fifth too high. The moduli are Voigt's averages, an upper bound. Neighbours are counted within 1.32 times the cation's usual distance to its three nearest anions, and their means are over the cations. The mean bond length averages each kind of bond's median. The formation energy is from the elements' crystals and molecules, whose runs had their own cutoff and k-meshes, with no correction. The electrons' responses are plain r²SCAN's. ε∞ is from our DFT code, by perturbation theory on a 3×3×3 mesh, with the cells as VASP had relaxed them. The ions' part of κ is VASP's, with Born charges from a finite field at one k-point. The spectrum is VASP's, of independent electrons on a 3×3×3 mesh, with the empty bands raised by HSE06's shift. Tauc's line is fitted where α is 30,000 to 200,000 per cm, and no gap is given where it ends well below the cells' lowest transitions. The index is at 633 nm, from our DFT code's ε∞, with that spectrum's dispersion.", "check_against_measurements": {"summary": "Against measurements on dense films and bulk glasses of oxides and oxynitrides, this method's mean error, and its root-mean-square error in a change, were: density 1% low and 5% (45 cases); Young's modulus 18% low and 21% (29 cases); index 1% high and 3% (34 cases); dielectric constant κ 3% low and 37% (76 cases); Tauc gap 13% low and 23% (31 cases, and 1 with no value). Over amorphous materials of all sorts, they were 1% high and 2% for 50 bond lengths, and 1% high and 13% for 53 coordination numbers. No formation energy or thermal conductivity was compared. Those cases had ε∞ from VASP's finite field at one k-point, so the index and κ with our DFT code's ε∞ haven't been compared with measurements.", "properties": {"density": {"bar": "met", "least_change_taken_as_resolved": "12%"}, "Young's modulus": {"bar": "missed, with an error in a change of 21% (23% among films), against a bar of 11% and 64% for predicting no change", "least_change_taken_as_resolved": "26%"}, "refractive index": {"bar": "missed, with an error in a change of 4.1% among films, against a bar of 3.5% and 19% for predicting no change", "least_change_taken_as_resolved": "7%"}, "dielectric constant κ": {"bar": "missed, with an error in a change of 37% (45% among films), against a bar of 15% and 90% for predicting no change", "least_change_taken_as_resolved": "57%"}, "mean bond length": {"bar": "missed, with an error in a change of 2.7% among films, against a bar of 2% and 22% for predicting no change", "least_change_taken_as_resolved": "4%"}, "mean coordination number": {"bar": "missed, with an error in a change of 13% (15% among films), against a bar of 10% and 69% for predicting no change", "least_change_taken_as_resolved": "17%"}}}, "atoms_in_the_cell": {"O": 68, "Si": 7, "Sn": 27}, "density_g_per_cm3": 5.273, "youngs_modulus_gpa": 81.418, "mean_coordination": 5.353, "mean_bond_length_angstrom": 1.987, "formation_energy_ev_per_atom": -1.928, "static_dielectric_constant": 10.662, "refractive_index": 1.913, "bulk_modulus_gpa": 60.098, "shear_modulus_gpa": 31.949, "electronic_dielectric_constant": 3.528, "hse06_gap_between_levels_at_gamma_ev": 3.037, "failures": [], "structure_from_the_learned_potential": {"cubic_cell_side_angstrom": 11.251, "positions_angstrom": {"O": [[4.313, 3.018, 9.182], [2.492, 2.785, 4.895], [4.068, 1.049, 0.116], [3.139, 9.703, 11.155], [10.619, 5.906, 9.608], [1.527, 6.681, 8.297], [0.891, 0.581, 3.6], [4.111, 6.968, 6.549], [8.163, 4.269, 5.71], [7.455, 0.169, 4.829], [5.92, 4.647, 7.304], [5.309, 7.75, 0.823], [10.255, 3.192, 10.744], [0.993, 1.227, 10.666], [7.596, 10.268, 7.728], [8.419, 3.32, 1.348], [5.777, 2.238, 5.471], [6.872, 6.309, 4.839], [4.516, 10.724, 9.116], [0.675, 10.304, 0.615], [1.425, 9.42, 4.616], [7.291, 5.709, 1.708], [7.885, 7.415, 10.948], [9.444, 0.732, 0.972], [0.213, 8.253, 6.721], [1.682, 6.522, 5.423], [8.733, 1.592, 6.474], [6.156, 2.564, 11.011], [1.835, 4.019, 9.818], [1.094, 4.581, 3.65], [4.846, 1.903, 2.853], [10.733, 3.113, 8.125], [2.757, 4.065, 7.191], [0.809, 5.025, 0.808], [10.958, 2.67, 1.975], [5.073, 11.098, 6.534], [6.501, 10.46, 10.863], [3.351, 0.017, 4.51], [9.476, 1.089, 9.401], [9.166, 7.587, 8.366], [2.287, 2.314, 1.553], [7.871, 8.278, 2.304], [9.4, 9.587, 0.258], [10.409, 9.656, 9.182], [2.539, 10.22, 2.305], [6.91, 0.08, 2.105], [9.75, 6.709, 1.186], [10.343, 10.521, 6.066], [9.767, 10.249, 3.504], [4.944, 7.787, 9.361], [9.032, 8.197, 5.769], [9.295, 4.943, 3.278], [6.877, 3.648, 3.379], [3.69, 5.514, 9.202], [1.238, 7.493, 2.461], [8.339, 3.525, 8.86], [10.379, 7.082, 3.962], [6.421, 1.63, 8.426], [0.489, 7.848, 10.821], [4.187, 4.62, 0.944], [10.309, 5.375, 6.261], [4.388, 4.683, 4.517], [8.835, 1.747, 3.261], [2.819, 6.935, 0.009], [6.175, 5.473, 9.791], [10.774, 2.355, 5.036], [2.919, 9.568, 7.403], [3.044, 0.997, 7.373]], "Si": [[2.045, 10.682, 3.806], [3.132, 4.022, 8.748], [9.68, 2.703, 9.324], [9.428, 2.128, 1.761], [7.975, 4.439, 2.438], [3.844, 10.841, 7.632], [8.113, 7.064, 1.265]], "Sn": [[0.992, 2.567, 3.565], [8.443, 10.141, 1.91], [10.832, 6.576, 7.722], [2.31, 0.247, 0.663], [8.821, 6.242, 4.998], [0.841, 3.106, 0.178], [6.185, 4.462, 5.23], [2.623, 4.835, 5.291], [6.957, 0.593, 6.761], [1.798, 8.555, 0.949], [9.759, 7.843, 10.388], [6.365, 3.589, 9.126], [5.039, 9.174, 10.722], [5.169, 6.361, 8.054], [10.759, 8.865, 4.796], [10.49, 11.112, 10.61], [4.485, 2.742, 1.134], [11.216, 5.963, 2.47], [9.572, 0.628, 4.817], [9.32, 9.424, 7.479], [1.305, 6.054, 10.279], [2.301, 7.857, 6.743], [9.725, 3.366, 6.479], [4.707, 6.154, 11.085], [5.678, 0.815, 10.103], [3.858, 1.519, 5.631], [6.674, 1.483, 3.478]]}}, "structure_relaxed_by_dft": {"cubic_cell_side_angstrom": 11.224, "positions_angstrom": {"O": [[4.318, 3.005, 9.151], [2.485, 2.781, 4.87], [4.063, 1.047, 0.13], [3.134, 9.677, 11.118], [10.6, 5.862, 9.587], [1.535, 6.674, 8.272], [0.875, 0.567, 3.59], [4.092, 6.967, 6.537], [8.131, 4.248, 5.69], [7.435, 0.16, 4.821], [5.895, 4.64, 7.285], [5.314, 7.731, 0.844], [10.228, 3.172, 10.725], [1.008, 1.216, 10.629], [7.616, 10.226, 7.721], [8.378, 3.308, 1.323], [5.756, 2.243, 5.478], [6.844, 6.303, 4.827], [4.533, 10.706, 9.119], [0.664, 10.279, 0.639], [1.428, 9.384, 4.614], [7.242, 5.693, 1.692], [7.842, 7.406, 10.905], [9.43, 0.722, 0.963], [0.197, 8.234, 6.698], [1.667, 6.512, 5.402], [8.716, 1.579, 6.457], [6.153, 2.572, 11.007], [1.833, 3.992, 9.787], [1.08, 4.578, 3.631], [4.818, 1.881, 2.87], [10.717, 3.097, 8.098], [2.769, 4.054, 7.154], [0.801, 5.014, 0.794], [10.928, 2.672, 1.963], [5.068, 11.062, 6.539], [6.522, 10.426, 10.871], [3.337, 0.027, 4.524], [9.43, 1.084, 9.387], [9.163, 7.575, 8.36], [2.275, 2.305, 1.573], [7.836, 8.266, 2.299], [9.367, 9.561, 0.216], [10.459, 9.656, 9.135], [2.565, 10.198, 2.31], [6.882, 0.101, 2.092], [9.702, 6.687, 1.165], [10.339, 10.506, 6.032], [9.734, 10.22, 3.466], [4.948, 7.788, 9.336], [8.996, 8.182, 5.759], [9.258, 4.926, 3.257], [6.838, 3.635, 3.358], [3.677, 5.501, 9.182], [1.189, 7.5, 2.452], [8.324, 3.533, 8.82], [10.339, 7.066, 3.941], [6.431, 1.615, 8.426], [0.493, 7.822, 10.793], [4.153, 4.601, 0.944], [10.279, 5.356, 6.244], [4.371, 4.696, 4.483], [8.808, 1.752, 3.248], [2.82, 6.908, 0.032], [6.16, 5.459, 9.782], [10.747, 2.362, 5.009], [2.898, 9.55, 7.427], [3.037, 1.003, 7.382]], "Si": [[2.046, 10.652, 3.804], [3.129, 4.003, 8.719], [9.655, 2.696, 9.297], [9.399, 2.126, 1.741], [7.939, 4.425, 2.417], [3.842, 10.817, 7.641], [8.057, 7.052, 1.252]], "Sn": [[0.991, 2.558, 3.545], [8.407, 10.123, 1.868], [10.814, 6.546, 7.707], [2.309, 0.238, 0.67], [8.79, 6.235, 4.981], [0.845, 3.092, 0.176], [6.157, 4.454, 5.218], [2.608, 4.83, 5.256], [6.95, 0.572, 6.762], [1.799, 8.535, 0.943], [9.736, 7.794, 10.378], [6.354, 3.584, 9.099], [5.045, 9.153, 10.711], [5.153, 6.355, 8.037], [10.722, 8.849, 4.759], [10.481, 11.083, 10.569], [4.479, 2.734, 1.157], [11.172, 5.942, 2.453], [9.557, 0.629, 4.789], [9.353, 9.404, 7.465], [1.321, 6.035, 10.243], [2.286, 7.861, 6.711], [9.693, 3.352, 6.46], [4.704, 6.137, 11.078], [5.696, 0.815, 10.114], [3.841, 1.531, 5.643], [6.655, 1.479, 3.487]]}}, "run_times": ["r²SCAN response to a field in our DFT code, 4 runs (99 to 102 atoms): 28 to 32 s each on one H100."]}